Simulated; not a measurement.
{"formula": "Sr2Ca4Bi3F2", "space_group": "I4/mmm", "property": "relaxed structure and formation energy", "method": {"name": "r²SCAN+rVV10", "program": "dft"}, "notes": ["A learned potential took the relaxation's first steps, and DFT finished it. No distortion of lower symmetry was looked for, except any that an order of spins or orbitals brings, so the crystal may be unstable against one.", "The values with spin–orbit coupling rest on a further run, with no atom moved. All the others leave it out. In our tests on four compounds of Pb, formation energies lay 0.12 eV per atom below measured enthalpies on average without the coupling, and 0.03 below with it.", "The hull is built from a list of measured and predicted phases of these elements, in the same method. Most of those were relaxed by a learned potential and then loosely by DFT, which in a few left the potential's cell as it was.", "Without spin–orbit coupling, which lowers free atoms of Tl, Pb, Bi and Po, the cohesive energy is too high.", "The states at the Fermi level are averaged over about 0.1 eV.", "A label such as Bi1 counts that element's sites, in the structure's order.", "Our list of phases has no other structure of this formula, so none was compared."], "structure": {"cell": {"a": 4.863, "c": 25.893}, "sites": [["Sr", "4e", 0, 0, 0.3022], ["Ca", "8g", 0, 0.5, 0.0799], ["Bi", "2a", 0, 0, 0], ["Bi", "4e", 0, 0, 0.1697], ["F", "4e", 0, 0, 0.4056]], "relaxed_in": "r²SCAN+rVV10", "before_relaxation": {"source": "a calculated one from the Alexandria database", "space_group": "I4/mmm", "cell": {"a": 4.921, "c": 26.435}, "sites": [["Sr", "4e", 0, 0, 0.3007], ["Ca", "8g", 0, 0.5, 0.0807], ["Bi", "2a", 0, 0, 0], ["Bi", "4e", 0, 0, 0.1691], ["F", "4e", 0, 0, 0.4103]]}}, "values": {"formation_energy_eV_per_atom": -1.87, "energy_above_hull_meV_per_atom": 78, "cohesive_energy_eV_per_atom": 3.88, "band_gap_eV": 0.0, "states_at_fermi_level_per_eV_per_atom": 0.49, "unenhanced_sommerfeld_coefficient_mJ_per_K2_per_mol_of_atoms": 1.15, "density_g_per_cm3": 5.43, "volume_Å3_per_atom": 27.83, "magnetic_order": "none", "formation_energy_with_spin_orbit_eV_per_atom": -1.85, "band_gap_with_spin_orbit_eV": 0.0, "states_at_fermi_level_with_spin_orbit_per_eV_per_atom": 0.5, "dimensions_of_bonding": 3, "is_polar": false, "nearest_neighbours_Å": {"Ca–F": 2.46, "Sr–F": 2.68, "Ca–Bi": 3.19}, "neighbours": {"Sr": "1 F at 2.68 Å and 5 Bi (1 at 3.43 and 4 at 3.51 Å)", "Ca": "2 F at 2.46 Å (162° apart) and 4 Bi (2 at 3.19 and 2 at 3.37 Å)", "Bi1": "8 Ca at 3.19 Å [cube]", "Bi2": "4 Ca at 3.37 Å and 5 Sr (1 at 3.43 and 4 at 3.51 Å)", "F": "4 Ca at 2.46 Å and 1 Sr at 2.68 Å [FCa₄Sr square pyramid]"}, "shortest_distances_of_other_pairs_Å": {"Ca–Ca": 3.44, "Sr–Ca": 3.9}, "lowest_mixture_of_other_formulas": [{"formula": "Ca5Bi3", "space_group": "Pnma", "share_of_atoms": 0.392, "formation_energy_eV_per_atom": -1.048, "structure_is_from": "the Materials Project"}, {"formula": "Sr5Bi3F", "space_group": "I4/mcm", "share_of_atoms": 0.252, "formation_energy_eV_per_atom": -1.673, "structure_is_by_analogy": true}, {"formula": "CaF2", "space_group": "Fm-3m", "share_of_atoms": 0.231, "formation_energy_eV_per_atom": -4.289, "structure_is_from": "the Materials Project"}, {"formula": "SrCaBi", "space_group": "I4/mmm", "share_of_atoms": 0.126, "formation_energy_eV_per_atom": -1.004, "structure_is_from": "our own calculations"}], "energy_above_that_mixture_meV_per_atom": 78}, "notes_on_the_results": {"notes": ["The formation energy is relative to fcc Sr (ferromagnetic in r²SCAN+rVV10, unlike the real metal; the moments lower that metal by about 8 meV per Sr atom), fcc Ca, rhombohedral Bi and F₂ molecules.", "No lower state came from starting with parallel or opposed spins. The relaxation ended with a net 0.17 μB in its cell of 11 atoms, which counts as only a trace, so the final run had no spin."], "on_the_method": {"known_error": "On compounds with a large volume per atom in our tests, it missed measured formation enthalpies by 0.06 eV per atom and volumes by 1.7% on average. Its competing phases and elements may have used any of our builds. Put on one zero, their energies agreed within 0.13 meV per atom in nine of ten, but about one magnetic run in fifty ended in another state."}}, "run_times": {"relaxation_and_ground_state": ["The learned potential PET-MAD, first guess at the structure, which DFT may not use (11 atoms): 12 s on 4 vCPUs (AMD EPYC).", "r²SCAN+rVV10 single point, 8 runs (11 atoms): from 12 s (128 k-points, light settings) to 38 s (100 k-points, spin-polarised, light settings) on 4 vCPUs (Intel Xeon), summing to 3.1 min.", "r²SCAN+rVV10 single point, 3 runs (spin-polarised, light settings): from 12 s (11 atoms, 100 k-points) to 29 s (22 atoms, 64 k-points) on 16 vCPUs, summing to 59 s.", "r²SCAN+rVV10 relaxation, 2 runs (11 atoms, 128 k-points, spin-polarised, 8 steps): 22 to 38 s each on 16 vCPUs.", "r²SCAN+rVV10 single point with band energies (11 atoms, 144 k-points, bands at 91 k-points): 11 s on 16 vCPUs (AMD EPYC).", "r²SCAN+rVV10 single point with density of states (11 atoms, 72 k-points, 576-point k-mesh for the density of states): 16 s on 16 vCPUs (Intel Xeon).", "r²SCAN+rVV10+SOC single point with density of states (11 atoms, 72 k-points, 576-point k-mesh for the density of states): 20 s on 16 vCPUs (AMD EPYC).", "Together these used 58 vCPU-minutes."]}}